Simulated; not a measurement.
{"formula": "ZrCo3", "space_group": "R-3m", "property": "magnetic moments under pressure", "method": {"name": "r²SCAN, from cells of slightly less and more volume with the shape and atoms relaxed, at 0 K", "program": "dft", "known_error": "In our tests of r²SCAN on three strongly magnetic metals, the net moment's fall with pressure was within 12% of the measured one in two of them, but three times too small in YFe₂, and in 29 crystals whose d ln m/d ln V was 1 or more, another meta-GGA found no magnetic order in half, and typically differed by a factor of two in the rest."}, "notes": ["The remaining notes are on the crystal's structure and ground state.", "r²SCAN puts the magnetic metals Cr, Fe and Co too low in energy beside many of their compounds, so one that has been made can seem unstable, most of all where that element is among its competing phases.", "r²SCAN can give a metal moments that are too large, or that the real one lacks, and can choose the wrong order."], "caution": "Some of these results are doubtful; see the notes after them.", "structure": {"cell": {"a": 4.833, "c": 23.769}, "sites": [["Zr", "3a", 0, 0, 0], ["Zr", "6c", 0, 0, 0.1401], ["Co", "3b", 0, 0, 0.5], ["Co", "6c", 0, 0, 0.3308], ["Co", "18h", 0.1682, 0.8318, 0.2502]], "relaxed_in": "r²SCAN", "starting_structure": "a calculated one from the Alexandria database"}, "values": {"log_moment_slope_with_log_volume": 1.32, "hydrostatic_bulk_modulus_GPa": 166}, "ground_state": {"method": "r²SCAN", "program": "dft", "energy_above_hull_meV_per_atom": 49, "magnetic_order": "ferromagnetic"}, "notes_on_the_results": {"notes": ["With 2% less and more volume (steps of 0.02 in ln V), and the shape and atoms relaxed, in the same magnetic order, the pressure changes by +3.46 and −3.19 GPa, which is a bulk modulus of 166 GPa. Each 1% of volume changes a by 0.32% and c by 0.36%.", "The integral of the spin density's size, which is 1.45 μB per atom, changes by −2.64% when squeezed and by +2.65% when stretched, so d ln m/d ln V is 1.32. The net moment changes by −0.090 and +0.087 μB per formula unit.", "Its elastic constants didn't settle whether the structure is mechanically stable, and these results are for it with its symmetry kept."]}, "run_times": {"this_property": ["r²SCAN relaxation in a fixed cell, 5 runs (12 atoms, 500 k-points, spin-polarised): from 21 s to 52 s (both of those: 3 steps) on 16 vCPUs, summing to 2.8 min."]}}